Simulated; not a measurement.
{"formula": "Cs2PdF6", "space_group": "Fm-3m", "property": "Seebeck coefficient against doping and temperature", "of": {"carriers": "holes"}, "method": {"name": "Boltzmann equation at a constant relaxation time, on HSE06's bands with spin–orbit coupling, as our own script fitted them to its levels and r²SCAN's", "program": "The DFT code and BoltzTraP2 26.3.1", "known_error": "In our only tests with gaps over 1 eV in r²SCAN, on three oxides and TiCoSb, whose gaps reach 2.2 eV, it fell short of all 14 measured coefficients, typically by a third."}, "notes": ["BoltzTraP2 interpolated the bands from 21 k-points that symmetry leaves distinct, and misses further points near the edges by about 1 meV.", "Each mass is that of one parabolic band with as many holes and the same conductivity or Seebeck coefficient.", "While one sign of carrier conducts, the coefficient depends on how the relaxation time changes with energy, and not on its length. The second set of values has scattering in proportion to the density of states, which in doped crystals missed measurements by more, nearly always falling short, and sometimes had the wrong sign.", "Doping only moves the Fermi level in the static crystal's bands, which is crude at 10²¹ per cm³. Phonon drag and polarons are left out, and whether the crystal can be so doped or so heated isn't calculated.", "The remaining notes are on the crystal's structure and ground state.", "In our tests on compounds of Rh, Ir, Pd, Pt or Au with oxygen or a halogen, the gap in r²SCAN was typically 30 to 50% narrower than HSE06's, which may itself be too wide."], "caution": "Some of these results are doubtful; see the notes after them.", "structure": {"cell": {"a": 9.012}, "sites": [["Cs", "8c", 0.25, 0.25, 0.25], ["Pd", "4a", 0, 0, 0], ["F", "24e", 0.213, 0, 0]], "relaxed_in": "r²SCAN", "starting_structure": "a measured one from the Crystallography Open Database"}, "values": {"net_doping_per_cm3": [1e+18, 1e+19, 1e+20, 1e+21], "seebeck_coefficient_microvolt_per_K": {"300 K": [812, 614, 416, 226], "600 K": [913, 714, 516, 320], "900 K": [928, 730, 532, 332]}, "seebeck_coefficient_with_scattering_by_density_of_states_microvolt_per_K": {"300 K": [799, 601, 406, 233], "600 K": [907, 708, 510, 314], "900 K": [916, 718, 519, 319]}, "conductivity_over_relaxation_time_1e18_per_ohm_m_s": {"300 K": [0.00079, 0.0079, 0.078, 0.7], "600 K": [0.00065, 0.0065, 0.065, 0.64], "900 K": [0.00066, 0.0066, 0.066, 0.66]}, "fermi_level_below_the_valence_band_top_eV": {"300 K": [-0.19, -0.13, -0.07, -0.01], "600 K": [-0.43, -0.32, -0.2, -0.07], "900 K": [-0.69, -0.51, -0.33, -0.14]}, "conductivity_mass_in_electron_masses": {"300 K": [36, 36, 36, 40], "600 K": [43, 43, 43, 44], "900 K": [43, 43, 43, 43]}, "seebeck_mass_in_electron_masses": {"300 K": [12, 12, 12, 12], "600 K": [13, 13, 13, 13], "900 K": [9.7, 9.7, 9.7, 9.5]}, "highest_power_factor_over_relaxation_time_1e10_W_per_m_K2_s": {"300 K": 3.6, "600 K": 6.6, "900 K": 7.2}, "doping_at_that_power_factor_per_cm3": {"300 K": 1e+21, "600 K": 1e+21, "900 K": 1e+21}, "seebeck_coefficient_at_that_power_factor_microvolt_per_K": {"300 K": 226, "600 K": 320, "900 K": 332}, "gap_of_these_bands_eV": 4.53}, "ground_state": {"method": "r²SCAN", "program": "dft", "energy_above_hull_meV_per_atom": 0, "magnetic_order": "none"}, "notes_on_the_results": {"notes": ["The holes are so heavy that they may hop rather than move in bands, which the calculation assumes.", "The bands are r²SCAN's, corrected by a fit to HSE06's own levels at 19 k-points. Near the edges the fit misses a point that is left out of it by about 2 meV, on average.", "The bands have a gap of 4.53 eV, against a gap of 2.75 eV in r²SCAN with spin–orbit coupling.", "Within 0.3 eV of their top, the valence bands have maxima at Γ (one valley) and at Γ (one valley, shared by 2 bands, 0.07 eV lower).", "The highest power factor is sought among the dopings of 10¹⁷ to 10²¹ per cm³ that give the coefficient the carriers' own sign, and leave the Fermi level within 0.5 eV of the gap. At 300, 600 and 900 K it is still rising at one of those limits."]}, "run_times": {"this_property": ["r²SCAN+SOC single point with band energies, 3 runs (9 atoms, 4×4×4 k-mesh): from 10 s (bands at 2 k-points) to 21 s (bands at 16 k-points) on 4 vCPUs (Intel Xeon), summing to 45 s.", "r²SCAN+SOC single point with band energies (9 atoms, 4×4×4 k-mesh, bands at 43 k-points): 17 s on 16 vCPUs (Intel Xeon).", "Gaussian-process model of a hybrid's correction to the bands, 3 runs: 1 s each on 4 vCPUs (AMD EPYC), summing to 3 s.", "HSE06+SOC single point with band energies (9 atoms, 3×3×3 k-mesh, bands at 15 k-points, light settings): 66 s on 16 vCPUs (Intel Xeon).", "BoltzTraP2, band interpolation and Boltzmann transport (9 atoms, 5 bands, 21 irreducible k-points): 5 s on 4 vCPUs (AMD EPYC).", "BoltzTraP2, band interpolation and search for valleys (9 atoms, 5 bands, 21 irreducible k-points): 2 s on 4 vCPUs (AMD EPYC).", "Together these used 26 vCPU-minutes."]}}